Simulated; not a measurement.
{"formula": "Fe2IrPt5", "space_group": "Pbam", "property": "relaxed structure and formation energy", "method": {"name": "r²SCAN", "program": "our DFT code", "known_error": "On magnetic metals in our tests, it missed measured formation enthalpies by 0.08 eV per atom and volumes by 2% on average. Its competing phases and elements may have used any of our builds. Put on one zero, their energies agreed within 0.13 meV per atom in nine of ten, but about one magnetic run in fifty ended in another state."}, "notes": ["A learned potential took the relaxation's first steps, and DFT finished it. No distortion of lower symmetry was looked for, except any that an order of spins or orbitals brings, so the crystal may be unstable against one.", "The values with spin–orbit coupling rest on a further run, with no atom moved and the spins started along c. All the others leave it out. In our tests on six compounds, our DFT code and VASP differed by 0.01 eV per atom on average in the coupling's effect on the formation energy.", "The hull is built from a list of measured and predicted phases of these elements, in the same method. Most of those were relaxed by a learned potential and then loosely by DFT, which in a few left the potential's cell as it was.", "In our tests the cohesive energies of 22 transition metals missed by 0.4 eV per atom on average, and a compound carries its elements' errors in proportion.", "The states at the Fermi level are averaged over about 0.1 eV.", "A label such as Pt1 counts that element's sites, in the structure's order.", "The formation energy is relative to ferromagnetic bcc Fe, fcc Ir and fcc Pt.", "Our list of phases has no other structure of this formula, so none was compared.", "r²SCAN puts the magnetic metals Cr, Fe and Co too low in energy beside many of their compounds, so one that has been made can seem unstable, most of all where that element is among its competing phases. In our tests, the formation energies of CoSb, Co₂P, Zr₂Co, HfCo₂, FeGe, FeSi and Cr₃Si lay about 0.1 to 0.2 eV per atom above measured ones, but those of Pt's alloys with Cr or Fe (CrPt₃, FePt, FePt₃ and Fe₃Pt) lay about as far below.", "r²SCAN can give a metal moments that are too large, or that the real one lacks, and can choose the wrong order."], "structure": {"cell": {"a": 5.517, "b": 11.028, "c": 3.812}, "sites": [["Fe", "4g", 0.2429, 0.1225, 0], ["Ir", "2b", 0, 0, 0.5], ["Pt", "2d", 0, 0.5, 0.5], ["Pt", "4g", 0.2503, 0.8771, 0], ["Pt", "4h", -0.0014, 0.2484, 0.5]], "relaxed_in": "r²SCAN", "before_relaxation": {"source": "a calculated one from the Alexandria database", "space_group": "Pbam", "cell": {"a": 5.535, "b": 11.07, "c": 3.873}, "sites": [["Fe", "4g", 0.2459, 0.1234, 0], ["Ir", "2b", 0, 0, 0.5], ["Pt", "2d", 0, 0.5, 0.5], ["Pt", "4g", 0.2486, 0.8773, 0], ["Pt", "4h", 0.0004, 0.2481, 0.5]]}}, "values": {"formation_energy_eV_per_atom": -0.255, "energy_above_hull_meV_per_atom": 13, "cohesive_energy_eV_per_atom": 5.86, "band_gap_eV": 0.0, "states_at_fermi_level_per_eV_per_atom": 0.64, "unenhanced_sommerfeld_coefficient_mJ_per_K2_per_mol_of_atoms": 1.51, "density_g_per_cm3": 18.32, "volume_Å3_per_atom": 14.5, "magnetic_order": "antiferromagnetic", "kind_of_order_is_decided_in_this_method": true, "net_moment_μB_per_formula_unit": 0.0, "formation_energy_with_spin_orbit_eV_per_atom": -0.238, "band_gap_with_spin_orbit_eV": 0.0, "states_at_fermi_level_with_spin_orbit_per_eV_per_atom": 0.67, "dimensions_of_bonding": 3, "is_polar": false, "nearest_neighbours_Å": {"Fe–Ir": 2.69, "Fe–Pt": 2.71, "Pt–Pt": 2.71}, "neighbours": {"Fe": "2 Ir at 2.69 Å and 10 Pt at 2.71 to 2.81 Å [cuboctahedron]", "Ir": "4 Fe at 2.69 Å and 8 Pt (4 at 2.72, 2 at 2.74 and 2 at 2.76 Å) [cuboctahedron]", "Pt1": "6 Pt (4 at 2.71 and 2 at 2.78 Å), 4 Fe at 2.73 Å and 2 Ir at 2.76 Å [cuboctahedron]", "Pt2": "4 Fe at 2.71 to 2.81 Å, 6 Pt (2 at 2.71, 2 at 2.73 and 2 at 2.75 Å) and 2 Ir at 2.72 Å [cuboctahedron]", "Pt3": "4 Fe (2 at 2.72 and 2 at 2.77 Å), 7 Pt at 2.73 to 2.78 Å and 1 Ir at 2.74 Å [cuboctahedron]"}, "shortest_distances_of_other_pairs_Å": {"Fe–Fe": 3.81, "Ir–Ir": 3.81}, "lowest_mixture_of_other_formulas": [{"formula": "FePt3", "space_group": "Pm-3m", "share_of_atoms": 0.786, "formation_energy_eV_per_atom": -0.297, "structure_is_from": "the Materials Project"}, {"formula": "FeIr7", "space_group": "Fm-3m", "share_of_atoms": 0.143, "formation_energy_eV_per_atom": -0.071, "structure_is_from": "Alexandria"}, {"formula": "FePt", "space_group": "P4/mmm", "share_of_atoms": 0.071, "formation_energy_eV_per_atom": -0.341, "structure_is_from": "the Materials Project"}], "energy_above_that_mixture_meV_per_atom": 13}, "run_times": {"relaxation_and_ground_state": ["The learned potential PET-OMat, first guess at the structure, which DFT may not use (16 atoms): 8 s on 4 vCPUs (Intel Xeon).", "Our DFT code, r²SCAN single point, 2 runs (16 atoms): 29 s (48 k-points, spin-polarised) and 38 s (180 k-points, light settings) on 4 vCPUs (Intel Xeon).", "Our DFT code, r²SCAN single point, 18 runs (spin-polarised): from 16 s (16 atoms, 180 k-points, light settings) to 99 s (32 atoms, 96 k-points, light settings) on 16 vCPUs, summing to 13 min.", "Our DFT code, r²SCAN relaxation, 2 runs (spin-polarised): 34 s (16 atoms, 180 k-points, 4 steps) and 97 s (32 atoms, 96 k-points, 5 steps) on 16 vCPUs (Intel Xeon).", "Our DFT code, r²SCAN single point with band energies (32 atoms, 210 k-points, bands at 116 k-points, spin-polarised): 3.0 min on 16 vCPUs (Intel Xeon).", "Our DFT code, r²SCAN single point with density of states (32 atoms, 54 k-points, 432-point k-mesh for the density of states, spin-polarised): 2.7 min on 16 vCPUs (Intel Xeon).", "Our DFT code, r²SCAN+SOC single point with density of states (32 atoms, 54 k-points, 432-point k-mesh for the density of states): 8.2 min on 16 vCPUs (Intel Xeon).", "Together these used 7.9 vCPU-hours."]}}